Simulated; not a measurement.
{"formula": "SrNi(SeO4)2", "space_group": "R-3", "property": "band gap", "method": {"name": "HSE06, without phonons or spin–orbit coupling", "program": "dft", "known_error": "In our tests on 44 magnetic insulators of 3d metals, HSE06 missed the measured gap, mostly an edge of absorption, by 0.7 eV on average, and was usually too wide."}, "notes": ["The least direct gap is taken within one spin.", "Excitations within a partly filled d shell can absorb light far below this gap.", "Coordinates of k are in the reciprocal axes of the conventional cell.", "The remaining notes are on the crystal's structure and ground state.", "r²SCAN+U can choose the wrong magnetic order, or give one to a crystal that really has none."], "caution": "The crystal's structure or ground state is in some doubt; see the notes after the results.", "structure": {"cell": {"a": 4.925, "c": 21.7}, "sites": [["Sr", "3a", 0, 0, 0], ["Ni", "3b", 0, 0, 0.5], ["Se", "6c", 0, 0, 0.244], ["O", "6c", 0, 0, 0.32], ["O", "18f", 0.0028, 0.3239, 0.2234]], "relaxed_in": "r²SCAN+U (U = 2.4 eV on Ni)", "starting_structure": "a calculated one from the Alexandria database"}, "values": {"band_gap_eV": 5.06, "gap_type": "indirect", "valence_top_at": "zone-boundary point k = (0.5, 0, 0.5)", "conduction_bottom_at": "Γ", "least_direct_gap_eV": 5.35, "least_direct_gap_at": "Γ", "sizes_of_the_largest_moments_within_atomic_spheres_μB": {"Ni": 1.75}}, "ground_state": {"method": "r²SCAN+U", "program": "dft", "energy_above_hull_meV_per_atom": 48, "band_gap_eV": 3.86, "magnetic_order": "ferromagnetic", "kind_of_order_is_decided_in_this_method": false}, "notes_on_the_results": {"notes": ["Both edges belong to the majority spin.", "The remaining notes are on the crystal's structure and ground state.", "The magnetic order is undecided, since the lowest states are too close to rank with confidence.", "The gap depends on the order: in r²SCAN+U and on the same k-points, another state, with opposed spins and no net moment, has a gap that is 0.06 eV wider."]}, "run_times": {"this_property": ["HSE06 single point (12 atoms, 32 k-points, spin-polarised): 16 s on 16 vCPUs (AMD EPYC)."]}}